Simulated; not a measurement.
{"formula": "Ba2Pd6SnAs", "space_group": "R-3m", "property": "electric field gradients and quadrupole couplings", "method": {"name": "r²SCAN", "program": "dft", "known_error": "In our tests on 74 crystals, 83 quadrupole couplings of various elements lay typically 10% from the measured ones, and within 25% four times in five, though small ones can be far off."}, "notes": ["The gradients are for atoms at rest. Vzz is the tensor's principal value of largest size. A coupling is the size of eQVzz/h, for the isotope's tabulated quadrupole moment Q (Stone, IAEA, INDC(NDS)-0833, 2021).", "Spin–orbit coupling is left out, which can move the gradients at and beside Sn. In our tests it moved some heavy elements' by next to nothing, and Bi's in Bi₂Se₃ by over half."], "caution": "Some of these results are doubtful; see the notes after them.", "values": {"sites": {"Ba": {"Vzz_1e21_V_per_m2": -3.43, "asymmetry": 0.0, "isotope": "137Ba", "quadrupole_coupling_size_MHz": 19.6, "highest_NQR_line_MHz": 9.78}, "Pd": {"Vzz_1e21_V_per_m2": null}, "Sn": {"Vzz_1e21_V_per_m2": -22.6, "asymmetry": 0.0}, "As": {"Vzz_1e21_V_per_m2": 4.4, "asymmetry": 0.0, "Vzz_axis": "along c", "isotope": "75As", "quadrupole_coupling_size_MHz": 33.1, "highest_NQR_line_MHz": 16.5}}}, "structure": {"cell": {"a": 6.74, "c": 17.533}, "sites": [["Ba", "6c", 0, 0, 0.2831], ["Pd", "18h", 0.1377, 0.8623, 0.1181], ["Sn", "3a", 0, 0, 0], ["As", "3b", 0, 0, 0.5]], "relaxed_in": "r²SCAN", "starting_structure": "a calculated one from the Alexandria database"}, "ground_state": {"method": "r²SCAN", "program": "dft", "energy_above_hull_meV_per_atom": 33, "magnetic_order": "none"}, "notes_on_the_results": {"notes": ["In 10²¹ V/m², Vzz comes out as −7.93 (asymmetry 0.95) at Pd. That isn't given as a value, since it's what is left of large parts that cancel, on which our codes have disagreed.", "By Löwdin's projections, As's p orbital along the axis of Vzz holds 1.26 electrons, and the two across it 1.25 each on average. These counts move charge from anions to cations, so they compare only between sites with like neighbours, and to about 0.03 electron. In our tests an imbalance of under 0.2 electron followed the gradient poorly.", "At Ba and Sn, a coarser mesh of k-points may change the gradient by up to a quarter, or by 0.04 × 10²¹ V/m² where it is small.", "Where the asymmetry is near 1, Vzz's sign and axis say little."]}, "run_times": {"this_property": ["r²SCAN single point with electric field gradients, 2 runs (10 atoms): 14 s (1,024 k-points) and 20 s (12×12×12 k-mesh) on 16 vCPUs (AMD EPYC).", "r²SCAN single point (10 atoms, 432 k-points): 28 s on 4 vCPUs (AMD EPYC).", "Together these used 11 vCPU-minutes."]}}